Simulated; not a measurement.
{"material": "monolayer HfSe₂ on NbS₂", "family": "contacts to monolayer semiconductors", "design": {"channel": "HfSe2", "contact": "NbS2", "face": null}, "system": "monolayer HfSe₂ on NbS₂", "channel": "HfSe₂", "contact": "NbS₂", "contact_structure": "2H", "contact_face": "(0001)", "method": "One unstrained sheet on a slab of the contact, relaxed in r²SCAN+rVV10 by our DFT code, with 0.1 eV of Gaussian smearing, from a structure that the learned potential PET-MAD had chosen and relaxed. The free sheet's HSE06 band edges, with spin–orbit shifts from r²SCAN in VASP, are placed by the electrostatic potential at the sheet's innermost atoms. The values are the cells' weighted mean.", "check_against_measurements": {"summary": "Against published spectra of 18 monolayers on clean conductors (such as those of Bruix et al.), hole barriers were 0.20 eV off (root mean square, and 0.64 at worst), and the change from one channel to another 0.13 eV off, while three monolayer transistors' electron barriers (Xing et al. and Liu et al.) were 0.16 to 0.63 eV under the calculated ones. The change from one contact to another is much less sure: in those spectra it was 0.23 eV off, no better than predicting no change (0.20), and in devices, mostly of thicker flakes that were calculated as one sheet, it was 0.34 eV off against 0.42, a gain that rests on one laboratory's series, with only 5 of 14 large calculated changes measured at half their size or more. One more measured contact gave no result, as its relaxation didn't settle. A later comparison, with one spectrum each of MoSSe, WSSe, PtTe₂, phosphorene, arsenene and PbI₂ (such as that of Sakano et al.), was worse: their hole barriers were 0.38 eV off (0.73 for phosphorene), and a change of channel 0.41 eV, against 0.73 for predicting none. Beyond those, only the dichalcogenides of Mo and W, PtSe₂, InSe and GaSe were compared. The other properties, the metallic compounds and most of the other contacts weren't.", "properties": {"electron barrier": {"bar": "missed, with an error of 0.23 eV in a change of contact in spectra, against 0.20 for predicting no change, though it met the bar in devices and, over all the spectra, for a change of channel", "least_change_taken_as_resolved": "0.45 eV"}, "hole barrier": {"bar": "missed, with an error of 0.23 eV in a change of contact in spectra, against 0.20 for predicting no change, though it met the bar in devices and, over all the spectra, for a change of channel", "least_change_taken_as_resolved": "0.45 eV"}}, "failed": {"a barrier's change between two contacts, against spectra": "an error in a change of 0.23 eV, against a bar of 0.40 and 0.20 for predicting no change, though it beat that against devices"}}, "limits": "This is an ideal, clean and static contact to an undoped sheet, unlike a metal that is evaporated straight onto one. The free sheet's edges are moved rigidly, which leaves out the contact's screening of the gap and the mixing of their states. Barriers read from transistors can be far lower. Only pure Fe, Co and Ni have spin, and no charge density wave is looked for, though a contact's free top layer can relax into one. The sheet can shift one thin slab's work function by up to about 0.3 eV.", "definitions": "The electron barrier is the sheet's conduction edge less the Fermi level, and the hole barrier the Fermi level less its valence edge. The spacing is between the two facing planes of atoms. The work of separation parts the two without letting either relax.", "free_sheet": {"structure": "1T", "lattice_A": [3.754, 3.754], "ionisation_energy_eV": 5.908, "electron_affinity_eV": 4.772}, "values": {"electron_barrier_eV": 1.157, "hole_barrier_eV": -0.021, "work_function_of_slab_underside_eV": 6.29, "vacuum_level_change_on_adding_sheet_eV": -0.368, "rigid_work_of_separation_J_per_m2": 0.272, "spacing_between_outer_planes_A": 3.3}, "cells": [{"contact_thickness": "2 layers", "contact_strains": [-0.0083, -0.0083], "area_A2": 85.45, "weight": 0.621, "values": {"electron_barrier_eV": 1.146, "hole_barrier_eV": -0.01, "work_function_of_slab_underside_eV": 6.271, "vacuum_level_change_on_adding_sheet_eV": -0.361, "rigid_work_of_separation_J_per_m2": 0.275, "spacing_between_outer_planes_A": 3.296}, "largest_force_eV_per_A": 0.037, "structure_from_learned_potential": {"cell_A": [[-1.877, 9.754, 0.0], [-7.509, -6.503, 0.0], [0.0, 0.0, 29.74]], "symbols": ["Hf", "Se", "Se", "Hf", "Se", "Se", "Hf", "Se", "Se", "Hf", "Se", "Se", "Hf", "Se", "Se", "Hf", "Se", "Se", "Hf", "Se", "Se", "S", "S", "S", "S", "S", "S", "S", "S", "S", "Nb", "Nb", "Nb", "Nb", "Nb", "Nb", "Nb", "Nb", "Nb", "S", "S", "S", "S", "S", "S", "S", "S", "S", "S", "S", "S", "S", "S", "S", "S", "S", "S", "Nb", "Nb", "Nb", "Nb", "Nb", "Nb", "Nb", "Nb", "Nb", "S", "S", "S", "S", "S", "S", "S", "S", "S"], "positions_A": [[-12.242, -2.096, 21.182], [-12.242, 0.079, 22.738], [-10.368, -1.008, 19.626], [-14.124, 1.159, 21.186], [-14.125, 3.33, 22.74], [-12.25, 2.248, 19.632], [-10.369, 1.156, 21.175], [-10.368, 3.324, 22.74], [-8.485, 2.241, 19.627], [-12.247, 4.407, 21.185], [-12.244, 6.581, 22.74], [-10.367, 5.483, 19.636], [-6.614, 1.156, 21.175], [-6.611, 3.324, 22.738], [-4.73, 2.244, 19.629], [-8.492, 4.404, 21.187], [-8.494, 6.581, 22.74], [-6.611, 5.495, 19.65], [-10.37, 7.656, 21.177], [-10.368, 9.832, 22.732], [-8.494, 8.74, 19.633], [-1.248, 6.504, 16.292], [-3.761, 4.332, 16.279], [-0.617, 3.264, 16.269], [-6.266, 2.168, 16.28], [-3.126, 1.082, 16.287], [-0.003, 0.009, 16.279], [-5.619, -1.089, 16.264], [-4.378, 7.575, 16.275], [-6.888, 5.42, 16.246], [-1.879, 4.7, 14.715], [-4.381, 2.523, 14.717], [-1.254, 1.446, 14.713], [-6.885, 0.359, 14.714], [-3.745, -0.724, 14.708], [-2.499, 7.945, 14.718], [-6.259, -2.887, 14.686], [-5.0, 5.776, 14.697], [-7.512, 3.605, 14.699], [-1.254, 6.502, 13.152], [-3.754, 4.327, 13.146], [-0.636, 3.251, 13.141], [-6.257, 2.162, 13.146], [-3.131, 1.085, 13.148], [-0.008, -0.003, 13.146], [-5.631, -1.078, 13.139], [-4.376, 7.587, 13.143], [-6.884, 5.415, 13.132], [-7.509, -1.445, 10.13], [-2.503, 2.89, 10.13], [-6.883, -4.697, 10.13], [-5.006, 0.722, 10.13], [-1.877, -0.361, 10.13], [-8.135, 1.806, 10.13], [-4.38, -2.529, 10.13], [-3.129, 6.142, 10.13], [-5.632, 3.974, 10.13], [-1.877, 4.697, 8.57], [-4.38, 2.529, 8.57], [-1.252, 1.445, 8.57], [-6.883, 0.361, 8.57], [-3.754, -0.722, 8.57], [-2.503, 7.948, 8.57], [-6.257, -2.89, 8.57], [-5.006, 5.78, 8.57], [-7.509, 3.613, 8.57], [-7.509, -1.445, 7.0], [-2.503, 2.89, 7.0], [-6.883, -4.697, 7.0], [-5.006, 0.722, 7.0], [-1.877, -0.361, 7.0], [-8.135, 1.806, 7.0], [-4.38, -2.529, 7.0], [-3.129, 6.142, 7.0], [-5.632, 3.974, 7.0]]}, "structure_after_dft": {"cell_A": [[-1.877, 9.754, 0.0], [-7.509, -6.503, 0.0], [0.0, 0.0, 29.74]], "symbols": ["Hf", "Se", "Se", "Hf", "Se", "Se", "Hf", "Se", "Se", "Hf", "Se", "Se", "Hf", "Se", "Se", "Hf", "Se", "Se", "Hf", "Se", "Se", "S", "S", "S", "S", "S", "S", "S", "S", "S", "Nb", "Nb", "Nb", "Nb", "Nb", "Nb", "Nb", "Nb", "Nb", "S", "S", "S", "S", "S", "S", "S", "S", "S", "S", "S", "S", "S", "S", "S", "S", "S", "S", "Nb", "Nb", "Nb", "Nb", "Nb", "Nb", "Nb", "Nb", "Nb", "S", "S", "S", "S", "S", "S", "S", "S", "S"], "positions_A": [[-12.241, -2.095, 21.107], [-12.236, 0.077, 22.661], [-10.364, -1.009, 19.542], [-14.118, 1.159, 21.108], [-14.122, 3.325, 22.667], [-12.247, 2.249, 19.548], [-10.363, 1.159, 21.093], [-10.361, 3.32, 22.664], [-8.481, 2.239, 19.54], [-12.241, 4.409, 21.112], [-12.241, 6.579, 22.668], [-10.367, 5.484, 19.553], [-6.609, 1.156, 21.099], [-6.609, 3.321, 22.663], [-4.726, 2.243, 19.548], [-8.487, 4.407, 21.105], [-8.49, 6.577, 22.662], [-6.606, 5.495, 19.561], [-10.367, 7.661, 21.102], [-10.367, 9.83, 22.659], [-8.494, 8.742, 19.55], [-1.247, 6.496, 16.295], [-3.755, 4.317, 16.271], [-0.629, 3.259, 16.248], [-6.248, 2.167, 16.268], [-3.13, 1.09, 16.279], [-0.021, 0.017, 16.254], [-5.616, -1.079, 16.231], [-4.385, 7.584, 16.241], [-6.89, 5.418, 16.186], [-1.889, 4.727, 14.695], [-4.375, 2.525, 14.694], [-1.275, 1.451, 14.691], [-6.93, 0.381, 14.695], [-3.733, -0.691, 14.688], [-2.459, 7.92, 14.701], [-6.296, -2.861, 14.67], [-4.946, 5.763, 14.68], [-7.524, 3.54, 14.683], [-1.251, 6.498, 13.113], [-3.747, 4.316, 13.117], [-0.644, 3.252, 13.123], [-6.24, 2.161, 13.122], [-3.132, 1.092, 13.116], [-0.021, 0.008, 13.136], [-5.622, -1.067, 13.136], [-4.379, 7.596, 13.142], [-6.884, 5.414, 13.153], [-7.509, -1.445, 10.202], [-2.503, 2.89, 10.202], [-6.883, -4.697, 10.202], [-5.006, 0.722, 10.202], [-1.877, -0.361, 10.202], [-8.135, 1.806, 10.202], [-4.38, -2.529, 10.202], [-3.129, 6.142, 10.202], [-5.632, 3.974, 10.202], [-1.877, 4.697, 8.645], [-4.38, 2.529, 8.645], [-1.252, 1.445, 8.645], [-6.883, 0.361, 8.645], [-3.754, -0.722, 8.645], [-2.503, 7.948, 8.645], [-6.257, -2.89, 8.645], [-5.006, 5.78, 8.645], [-7.509, 3.613, 8.645], [-7.509, -1.445, 7.078], [-2.503, 2.89, 7.078], [-6.883, -4.697, 7.078], [-5.006, 0.722, 7.078], [-1.877, -0.361, 7.078], [-8.135, 1.806, 7.078], [-4.38, -2.529, 7.078], [-3.129, 6.142, 7.078], [-5.632, 3.974, 7.078]]}}, {"contact_thickness": "2 layers", "contact_strains": [0.0136, 0.0136], "area_A2": 158.7, "weight": 0.379, "values": {"electron_barrier_eV": 1.176, "hole_barrier_eV": -0.039, "work_function_of_slab_underside_eV": 6.32, "vacuum_level_change_on_adding_sheet_eV": -0.379, "rigid_work_of_separation_J_per_m2": 0.267, "spacing_between_outer_planes_A": 3.306}, "largest_force_eV_per_A": 0.035, "structure_from_learned_potential": {"cell_A": [[-9.386, -9.754, 0.0], [3.754, -13.006, 0.0], [0.0, 0.0, 29.623]], "symbols": ["Hf", "Se", "Se", "Hf", "Se", "Se", "Hf", "Se", "Se", "Hf", "Se", "Se", "Hf", "Se", "Se", "Hf", "Se", "Se", "Hf", "Se", "Se", "Hf", "Se", "Se", "Hf", "Se", "Se", "Hf", "Se", "Se", "Hf", "Se", "Se", "Hf", "Se", "Se", "Hf", "Se", "Se", "S", "S", "S", "S", "S", "S", "S", "S", "S", "S", "S", "S", "S", "S", "S", "S", "Nb", "Nb", "Nb", "Nb", "Nb", "Nb", "Nb", "Nb", "Nb", "Nb", "Nb", "Nb", "Nb", "Nb", "Nb", "Nb", "S", "S", "S", "S", "S", "S", "S", "S", "S", "S", "S", "S", "S", "S", "S", "S", "S", "S", "S", "S", "S", "S", "S", "S", "S", "S", "S", "S", "S", "S", "S", "S", "Nb", "Nb", "Nb", "Nb", "Nb", "Nb", "Nb", "Nb", "Nb", "Nb", "Nb", "Nb", "Nb", "Nb", "Nb", "Nb", "S", "S", "S", "S", "S", "S", "S", "S", "S", "S", "S", "S", "S", "S", "S", "S"], "positions_A": [[-4.982, -27.933, 21.039], [-4.977, -25.762, 22.596], [-3.1, -26.847, 19.489], [-6.855, -24.681, 21.042], [-6.861, -22.517, 22.612], [-4.968, -23.593, 19.504], [-8.736, -21.435, 21.05], [-8.741, -19.261, 22.609], [-6.85, -20.358, 19.513], [-3.093, -24.682, 21.046], [-3.094, -22.516, 22.616], [-1.212, -23.584, 19.504], [-4.976, -21.438, 21.07], [-4.988, -19.259, 22.623], [-3.099, -20.339, 19.534], [-6.866, -18.188, 21.055], [-6.864, -16.005, 22.602], [-4.985, -17.101, 19.517], [-1.216, -21.423, 21.063], [-1.219, -19.251, 22.621], [0.653, -20.332, 19.507], [-3.11, -18.174, 21.076], [-3.107, -15.994, 22.616], [-1.238, -17.086, 19.516], [-4.988, -14.927, 21.049], [-4.977, -12.755, 22.606], [-3.107, -13.836, 19.499], [0.65, -18.166, 21.055], [0.654, -15.997, 22.606], [2.526, -17.087, 19.489], [-1.232, -14.919, 21.051], [-1.226, -12.752, 22.611], [0.648, -13.841, 19.496], [-3.099, -11.672, 21.05], [-3.094, -9.502, 22.612], [-1.22, -10.591, 19.496], [-1.225, -8.421, 21.046], [-1.222, -6.247, 22.601], [0.651, -7.345, 19.493], [-4.215, -17.06, 16.131], [-5.17, -13.806, 16.172], [-6.138, -10.545, 16.153], [-7.06, -7.296, 16.113], [-1.878, -14.629, 16.164], [-2.838, -11.367, 16.172], [-3.789, -8.126, 16.147], [-4.705, -4.883, 16.137], [0.458, -12.165, 16.171], [-0.483, -8.921, 16.172], [-1.426, -5.687, 16.179], [-2.359, -2.428, 16.176], [2.815, -9.716, 16.14], [1.88, -6.481, 16.173], [0.918, -3.229, 16.187], [-0.022, 0.039, 16.151], [-2.343, -16.515, 14.596], [-3.294, -13.269, 14.626], [-4.246, -10.025, 14.613], [-5.172, -6.77, 14.584], [-0.005, -14.075, 14.627], [-0.956, -10.822, 14.628], [-1.894, -7.578, 14.624], [-2.82, -4.328, 14.62], [2.326, -11.626, 14.61], [1.391, -8.374, 14.618], [0.456, -5.134, 14.641], [-0.486, -1.882, 14.63], [-4.707, -18.945, 14.578], [-5.639, -15.698, 14.615], [-6.59, -12.457, 14.629], [-7.533, -9.204, 14.591], [-4.233, -17.044, 13.056], [-5.176, -13.802, 13.082], [-6.124, -10.572, 13.069], [-7.057, -7.31, 13.045], [-1.881, -14.61, 13.075], [-2.831, -11.376, 13.081], [-3.764, -8.135, 13.065], [-4.692, -4.867, 13.058], [0.444, -12.177, 13.081], [-0.491, -8.93, 13.082], [-1.416, -5.684, 13.088], [-2.359, -2.426, 13.085], [2.785, -9.734, 13.062], [1.858, -6.48, 13.084], [0.916, -3.243, 13.094], [-0.034, 0.008, 13.069], [-3.754, -15.174, 10.085], [-4.693, -11.922, 10.085], [-5.632, -8.671, 10.085], [-2.816, -18.425, 10.085], [-1.408, -12.735, 10.085], [-2.346, -9.483, 10.085], [-3.285, -6.232, 10.085], [-0.469, -15.986, 10.085], [0.939, -10.296, 10.085], [0.0, -7.045, 10.085], [-0.939, -3.793, 10.085], [1.877, -13.548, 10.085], [-6.101, -17.612, 10.085], [-7.04, -14.361, 10.085], [-7.978, -11.109, 10.085], [-5.162, -20.864, 10.085], [-2.346, -16.528, 8.548], [-3.285, -13.277, 8.548], [-4.224, -10.025, 8.548], [-5.162, -6.774, 8.548], [0.0, -14.09, 8.548], [-0.939, -10.838, 8.548], [-1.877, -7.587, 8.548], [-2.816, -4.335, 8.548], [2.346, -11.651, 8.548], [1.408, -8.4, 8.548], [0.469, -5.148, 8.548], [-0.469, -1.897, 8.548], [-4.693, -18.967, 8.548], [-5.632, -15.715, 8.548], [-6.57, -12.464, 8.548], [-7.509, -9.212, 8.548], [-3.754, -15.174, 7.0], [-4.693, -11.922, 7.0], [-5.632, -8.671, 7.0], [-2.816, -18.425, 7.0], [-1.408, -12.735, 7.0], [-2.346, -9.483, 7.0], [-3.285, -6.232, 7.0], [-0.469, -15.986, 7.0], [0.939, -10.296, 7.0], [0.0, -7.045, 7.0], [-0.939, -3.793, 7.0], [1.877, -13.548, 7.0], [-6.101, -17.612, 7.0], [-7.04, -14.361, 7.0], [-7.978, -11.109, 7.0], [-5.162, -20.864, 7.0]]}, "structure_after_dft": {"cell_A": [[-9.386, -9.754, 0.0], [3.754, -13.006, 0.0], [0.0, 0.0, 29.623]], "symbols": ["Hf", "Se", "Se", "Hf", "Se", "Se", "Hf", "Se", "Se", "Hf", "Se", "Se", "Hf", "Se", "Se", "Hf", "Se", "Se", "Hf", "Se", "Se", "Hf", "Se", "Se", "Hf", "Se", "Se", "Hf", "Se", "Se", "Hf", "Se", "Se", "Hf", "Se", "Se", "Hf", "Se", "Se", "S", "S", "S", "S", "S", "S", "S", "S", "S", "S", "S", "S", "S", "S", "S", "S", "Nb", "Nb", "Nb", "Nb", "Nb", "Nb", "Nb", "Nb", "Nb", "Nb", "Nb", "Nb", "Nb", "Nb", "Nb", "Nb", "S", "S", "S", "S", "S", "S", "S", "S", "S", "S", "S", "S", "S", "S", "S", "S", "S", "S", "S", "S", "S", "S", "S", "S", "S", "S", "S", "S", "S", "S", "S", "S", "Nb", "Nb", "Nb", "Nb", "Nb", "Nb", "Nb", "Nb", "Nb", "Nb", "Nb", "Nb", "Nb", "Nb", "Nb", "Nb", "S", "S", "S", "S", "S", "S", "S", "S", "S", "S", "S", "S", "S", "S", "S", "S"], "positions_A": [[-4.978, -27.928, 20.98], [-4.975, -25.766, 22.549], [-3.094, -26.846, 19.432], [-6.849, -24.675, 20.99], [-6.855, -22.519, 22.566], [-4.964, -23.591, 19.447], [-8.734, -21.428, 21.007], [-8.737, -19.258, 22.566], [-6.851, -20.355, 19.464], [-3.094, -24.682, 20.995], [-3.093, -22.52, 22.57], [-1.21, -23.584, 19.451], [-4.973, -21.43, 21.021], [-4.983, -19.258, 22.575], [-3.095, -20.339, 19.476], [-6.86, -18.175, 21.01], [-6.864, -16.001, 22.557], [-4.984, -17.098, 19.461], [-1.217, -21.424, 21.019], [-1.213, -19.25, 22.572], [0.656, -20.331, 19.455], [-3.101, -18.171, 21.023], [-3.103, -15.996, 22.57], [-1.233, -17.081, 19.459], [-4.979, -14.924, 21.001], [-4.977, -12.757, 22.562], [-3.104, -13.835, 19.448], [0.658, -18.164, 21.001], [0.662, -15.999, 22.56], [2.529, -17.084, 19.429], [-1.222, -14.917, 21.005], [-1.223, -12.753, 22.569], [0.652, -13.837, 19.442], [-3.097, -11.67, 21.003], [-3.091, -9.503, 22.569], [-1.219, -10.589, 19.444], [-1.222, -8.418, 20.999], [-1.216, -6.244, 22.554], [0.654, -7.345, 19.436], [-4.193, -17.083, 16.104], [-5.152, -13.803, 16.14], [-6.112, -10.566, 16.122], [-7.044, -7.301, 16.08], [-1.868, -14.642, 16.197], [-2.836, -11.384, 16.14], [-3.775, -8.14, 16.181], [-4.705, -4.902, 16.108], [0.48, -12.189, 16.137], [-0.464, -8.929, 16.141], [-1.402, -5.713, 16.151], [-2.346, -2.43, 16.144], [2.832, -9.74, 16.173], [1.884, -6.5, 16.146], [0.934, -3.242, 16.219], [-0.022, 0.018, 16.119], [-2.318, -16.463, 14.586], [-3.231, -13.326, 14.61], [-4.214, -9.972, 14.596], [-5.113, -6.826, 14.572], [-0.059, -14.104, 14.611], [-0.945, -10.838, 14.608], [-1.946, -7.61, 14.614], [-2.809, -4.337, 14.611], [2.356, -11.578, 14.592], [1.457, -8.434, 14.608], [0.484, -5.081, 14.632], [-0.421, -1.941, 14.616], [-4.757, -18.974, 14.566], [-5.626, -15.712, 14.604], [-6.642, -12.484, 14.614], [-7.517, -9.22, 14.576], [-4.208, -17.063, 13.062], [-5.157, -13.799, 13.092], [-6.095, -10.59, 13.074], [-7.039, -7.305, 13.048], [-1.868, -14.623, 13.019], [-2.828, -11.389, 13.086], [-3.746, -8.142, 13.011], [-4.692, -4.88, 13.067], [0.471, -12.199, 13.085], [-0.467, -8.927, 13.093], [-1.391, -5.704, 13.101], [-2.342, -2.425, 13.094], [2.802, -9.744, 13.005], [1.862, -6.495, 13.095], [0.932, -3.257, 13.037], [-0.029, -0.007, 13.074], [-3.754, -15.174, 10.144], [-4.693, -11.922, 10.144], [-5.632, -8.671, 10.144], [-2.816, -18.425, 10.144], [-1.408, -12.735, 10.144], [-2.346, -9.483, 10.144], [-3.285, -6.232, 10.144], [-0.469, -15.986, 10.144], [0.939, -10.296, 10.144], [0.0, -7.045, 10.144], [-0.939, -3.793, 10.144], [1.877, -13.548, 10.144], [-6.101, -17.612, 10.144], [-7.04, -14.361, 10.144], [-7.978, -11.109, 10.144], [-5.162, -20.864, 10.144], [-2.346, -16.528, 8.61], [-3.285, -13.277, 8.61], [-4.224, -10.025, 8.61], [-5.162, -6.774, 8.61], [0.0, -14.09, 8.61], [-0.939, -10.838, 8.61], [-1.877, -7.587, 8.61], [-2.816, -4.335, 8.61], [2.346, -11.651, 8.61], [1.408, -8.4, 8.61], [0.469, -5.148, 8.61], [-0.469, -1.897, 8.61], [-4.693, -18.967, 8.61], [-5.632, -15.715, 8.61], [-6.57, -12.464, 8.61], [-7.509, -9.212, 8.61], [-3.754, -15.174, 7.064], [-4.693, -11.922, 7.064], [-5.632, -8.671, 7.064], [-2.816, -18.425, 7.064], [-1.408, -12.735, 7.064], [-2.346, -9.483, 7.064], [-3.285, -6.232, 7.064], [-0.469, -15.986, 7.064], [0.939, -10.296, 7.064], [0.0, -7.045, 7.064], [-0.939, -3.793, 7.064], [1.877, -13.548, 7.064], [-6.101, -17.612, 7.064], [-7.04, -14.361, 7.064], [-7.978, -11.109, 7.064], [-5.162, -20.864, 7.064]]}}], "notes_on_the_results": {"notes": ["in the first cell, the contact's top layer has distorted, by up to 0.07 Å, as in a charge density wave that fits this cell or by the sheet's pull, while the slab's bottom was held flat, so the barriers and the step in the vacuum level include any change that this makes in the contact", "in the second cell, the contact's top layer has distorted, by up to 0.08 Å, as in a charge density wave that fits this cell or by the sheet's pull, while the slab's bottom was held flat, so the barriers and the step in the vacuum level include any change that this makes in the contact", "in the slab's own method the sheet's valence edge lies at +0.03 eV from the Fermi level, so with 0.1 eV of smearing holes enter that band and hold the Fermi level there; the hole barrier uses HSE06's edge with its spin–orbit shift, which lies at −0.01 eV from that one"]}, "run_times": ["starting structure from the learned potential PET-MAD, 2 runs (75 to 135 atoms): 29 to 43 s each on 16 vCPUs (AMD EPYC).", "r²SCAN+rVV10 relaxation in our DFT code (75 atoms): 714 s on 16 vCPUs (AMD EPYC).", "r²SCAN+rVV10 single point in our DFT code, 2 runs (75 to 135 atoms): 153 to 406 s each on 60 vCPUs (AMD EPYC, Intel Xeon).", "r²SCAN+rVV10 single points on the whole and its two parts in our DFT code (75 atoms): 325 s on 16 vCPUs (Intel Xeon).", "r²SCAN+rVV10 relaxation in our DFT code (135 atoms): 2,121 s on 60 vCPUs (AMD EPYC).", "r²SCAN+rVV10 single points on the whole and its two parts in our DFT code (135 atoms): 457 s on 60 vCPUs (Intel Xeon)."]}